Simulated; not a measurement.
{"formula": "Cd5SeS4", "space_group": "R3m", "property": "doping limits", "method": {"name": "r²SCAN+rVV10 supercells of the charged native defects, at one k-point, corrected for their size, and set against HSE06's band edges", "program": "VASP 6.6.1, with our DFT code for the band edges and the permittivity, and pydefect 0.10.1 for the correction", "known_error": "Where two crystals' limits differed by 0.75 eV or more, the one with the lower value had reached the higher measured carrier density in 26 of 26 p-type pairs, mostly against three oxides, and 36 of 47 n-type ones, and in wide gaps the limits can be too hopeful by 0.7 eV or more."}, "notes": ["A limit is the Fermi level at which the first of these native defects costs nothing, and says nothing of whether a dopant dissolves or is shallow.", "The remaining notes are on the crystal's structure and ground state.", "The gap in r²SCAN+rVV10 is typically 20 to 30% too narrow, by our tests."], "caution": "Some of these results are doubtful; see the notes after them.", "structure": {"cell": {"a": 4.171, "c": 51.133}, "sites": [["Cd", "3a", 0, 0, 0], ["Cd", "3a", 0, 0, 0.1965], ["Cd", "3a", 0, 0, 0.3987], ["Cd", "3a", 0, 0, 0.5955], ["Cd", "3a", 0, 0, 0.7976], ["Se", "3a", 0, 0, 0.6471], ["S", "3a", 0, 0, 0.0494], ["S", "3a", 0, 0, 0.2461], ["S", "3a", 0, 0, 0.4483], ["S", "3a", 0, 0, 0.8472]], "relaxed_in": "r²SCAN+rVV10", "starting_structure": "a calculated one from the Alexandria database"}, "values": {"host_band_gap_eV": 1.71, "p_type_limit_above_valence_band_eV": -0.22, "n_type_limit_below_conduction_band_eV": -0.74, "growth_for_these_limits": "the best for each doping"}, "ground_state": {"method": "r²SCAN+rVV10", "program": "our DFT code", "energy_above_hull_meV_per_atom": 7, "magnetic_order": "none"}, "notes_on_the_results": {"notes": ["The limits are from vacancies of Cd, Se and S; interstitial Cd, Se and S; the antisites S on Cd, Se on Cd, Cd on S and Cd on Se. Of the sites of Cd and S, only three each were calculated. Net charges are in brackets, with any spin. With its electrons paired, each is taken at its usual charges, or, if it has none, at growing charges of both signs, up to one that is too great for it, and beyond 4 only as far as its ions' full charges lead. Unpaired electrons are tried where one of those states has a level for them. A listed state needn't be the defect's stable one anywhere in the gap, and at a high charge may include carriers that the host traps beside it. The supercell has 70 atoms, and its images lie 11.0 Å apart. There, at one k-point, VASP relaxed 81 defect structures with PBEsol, and then, with r²SCAN+rVV10, each defect's best at each charge that it held. A relaxation stops, often at its first step in the second functional, once it is predicted to gain under 4 meV more in the first or 8 meV in the second, and that gain is counted. One that runs out of steps may have up to 50 meV left. The size correction (after Kumagai and Oba) uses a static permittivity of 9.1 to 9.2 by axis.", "Aligned by the mean electrostatic potential, HSE06's valence-band top lies 0.30 eV below r²SCAN+rVV10's, and its conduction-band bottom 0.26 eV above r²SCAN+rVV10's, whose gap is 1.15 eV with the supercell's settings. The chemical potentials are bounded by the crystal's competing phases, calculated in our DFT code with r²SCAN+rVV10 at 0 K. Any lower form of its own formula is ignored. These energies put the crystal 7 meV per atom above its competing phases, which is within the functional's error, so the chemical potentials are those at which those phases coexist.", "p-type limit: −0.22 eV, counted from the valence-band top into the gap, and so inside the band. Only with the Fermi level there would interstitial Cd (2+) cost nothing. By HSE06's edges that is too near the edge to tell whether p-type doping is hindered. This is with chemical potentials, counted from the elements at 0 K, of −1.45 eV for Cd, 0.00 eV for Se and −0.12 eV for S, in equilibrium with elemental Se, solid CdS from the Materials Project and solid CdSe from the Materials Project.", "In that growth, with the Fermi level at the valence-band top, the formation energies, in the order in which the donors would pin it, are 0.45 eV for interstitial Cd (2+), 0.78 eV for Se on Cd (2+), 1.06 eV for the Se vacancy (2+), 1.13 eV for the S vacancy (2+), 2.95 eV for Cd on S (4+), 1.50 eV for S on Cd (2+), 3.18 eV for Cd on Se (4+), 2.78 eV for Cd on S (3+, spin 1/2), 2.88 eV for Cd on Se (3+, spin 1/2), 0.97 eV for Se on Cd (+, spin 1/2), 2.59 eV for Cd on Se (2+), 2.63 eV for Cd on S (2+), 1.54 eV for S on Cd (+, spin 1/2), 2.16 eV for the Se vacancy (+, spin 1/2), 2.51 eV for interstitial Cd (+, spin 1/2), 2.51 eV for the S vacancy (+, spin 1/2), 3.76 eV for Cd on Se (+, spin 1/2) and 4.19 eV for Cd on S (+, spin 1/2). Interstitial Cd (2+) has 1 S at 2.55 Å and 3 Se at 2.64 Å.", "n-type limit: −0.74 eV, counted from the conduction-band bottom into the gap, and so inside the band. Only with the Fermi level there would the Cd vacancy (2−) cost nothing. This is with chemical potentials, counted from the elements at 0 K, of 0.00 eV for Cd, −1.45 eV for Se and −1.57 eV for S, in equilibrium with elemental Cd, solid CdS from the Materials Project and solid CdSe from the Materials Project.", "In that growth, with the Fermi level at the conduction-band bottom, the formation energies, in the order in which the acceptors would pin it, are 1.47 eV for the Cd vacancy (2−), 1.81 eV for the Se vacancy (2−), 2.29 eV for the S vacancy (2−), 1.26 eV for the Se vacancy (−, spin 1/2), 3.10 eV for Cd on Se (2−), 1.74 eV for the S vacancy (−, spin 1/2), 4.08 eV for interstitial S (2−), 4.21 eV for Cd on S (2−), 4.77 eV for interstitial Se (2−), 2.44 eV for Cd on Se (−, spin 1/2), 2.48 eV for the Cd vacancy (−, spin 1/2), 2.92 eV for Cd on S (−, spin 1/2), 4.01 eV for interstitial Se (−, spin 1/2) and 4.11 eV for interstitial S (−, spin 1/2). Around the Cd vacancy (2−), its nearest S (at first 2.53 Å away) moves about 0.2 Å inwards, and its 3 nearest Se (at first 2.61 Å away) move about 0.4 Å inwards.", "S on Cd (4+), S on Cd (3+), Se on Cd (4+) and Se on Cd (3+) are left out, since each doesn't hold that charge here, and takes electrons from the valence band or from distant atoms. Cd on S (4−), Cd on S (3−), Cd on Se (4−) and Cd on Se (3−) are left out, since each doesn't hold that charge here, and gives electrons to the conduction band or to distant atoms. A hole or an electron in a wide orbital that is made of a band's own states is taken to move with that band's edge from r²SCAN to HSE06. The formation energies above include that change, which is 0.26 eV for interstitial Cd (+, spin 1/2), 0.30 eV for the Cd vacancy (−, spin 1/2) and 0.52 eV for Cd on S (2−). Far inside a band, a charge state that wasn't calculated can form first, so the true limit may lie less far inside."]}, "run_times": {"this_property": ["Our DFT code, r²SCAN single point, 2 runs (10 atoms): 5 s (49 k-points) and 12 s (196 k-points) on 4 vCPUs (Intel Xeon).", "Our DFT code, r²SCAN single point with band energies, 3 runs (10 atoms): from 11 s (100 k-points, bands at 4 k-points) to 26 s (49 k-points, bands at 3 k-points) on 4 vCPUs (Intel Xeon), summing to 53 s.", "Our DFT code, HSE06 single point (10 atoms, 100 k-points): 60 s on 16 vCPUs (Intel Xeon).", "Our DFT code, r²SCAN DFPT Γ-point phonons, permittivity and Born charges with their ground state (10 atoms, 121 k-points, 864-point k-mesh for the field's response in a reduced basis): 24 min on 16 vCPUs (Intel Xeon).", "pydefect, finite-size charge corrections, 113 runs: 2 to 4 s each on 4 vCPUs, summing to 4.2 min.", "Its runs, timed or not, include those on the perfect crystal, and any on an element, but not those behind its hull of competing phases."]}}